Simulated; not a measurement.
{"formula": "Si2ON2", "space_group": "Cmc2_1", "property": "the elastic constants, and the bulk, shear and Young's moduli", "method": {"name": "small strains, starting from the crystal as relaxed in PBE", "program": "our DFT code", "run_in": "PBE", "as_run": ["Our DFT code strained the relaxed crystal, in PBE."], "in_general": "The cell is strained slightly along each independent direction, its atoms are relaxed, and the elastic constants are read from the stresses, in the ground state's own method and magnetic order. The moduli are Hill's means for a dense polycrystal at 0 K. They say how a perfect crystal gives at first, and nothing of when it yields or breaks. Our DFT code, VASP or ABINIT gives the forces and stresses, and our own scripts fit the constants to them. Outside our DFT code they also relax the atoms, and they correct VASP's stress for its cutoff."}, "notes": ["Our DFT code strained the relaxed crystal, in PBE."], "structure": {"cell": {"a": 8.962, "b": 5.549, "c": 4.896}, "sites": [["Si", "8b", 0.177, 0.1504, 0], ["O", "4a", 0, 0.21, 0.0504], ["N", "8b", 0.2192, 0.1236, 0.6557]], "relaxed_in": "PBE", "starting_structure": "a measured one from the Crystallography Open Database"}, "values": {"bulk_modulus_in_GPa": 131, "shear_modulus_in_GPa": 94, "Young's_modulus_in_GPa": 227}, "notes_on_the_results": {"notes": ["Elastic constants in GPa (atoms relaxed under strains of about 1%, x along a and y in the plane of a and b): C₁₁ = 304, C₁₂ = 79.7, C₁₃ = 51.5, C₂₂ = 239, C₂₃ = 35.0, C₃₃ = 313, C₄₄ = 132, C₅₅ = 59.0, C₆₆ = 73.3.", "A polycrystal, by Hill's mean: bulk modulus 131 GPa, shear modulus 93.8 GPa, Young's modulus 227 GPa, Poisson's ratio 0.21."]}, "run_times": {"this_calculation": ["Our DFT code, PBE relaxation in a fixed cell for the elastic constants, 7 runs (10 atoms, 160 k-points): from 9 s (2 steps) to 22 s (5 steps) on 4 vCPUs (AMD EPYC), summing to 1.9 min."]}}